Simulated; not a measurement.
{"formula": "Al3O3(PO4)", "space_group": "R3m", "property": "surface energy and band edges", "of": {"face": "(1 1 -2 0)", "termination": "AlO, with O at 0.21 Å beneath it as cut"}, "method": {"name": "r²SCAN on a slab, with HSE06 for the band edges that are marked so", "program": "dft", "known_error": "In our tests on ten faces, ionisation energies were on average 0.4 eV off in HSE06 and 0.8 in r²SCAN, and up to 1.1 and 1.7 too low (MgO), and seven faces' affinities 0.3 and 0.4 eV off on average, and up to 0.9 and 1.2; the surface energy is untested."}, "notes": ["The band edges are the crystal's own, and leave out the face's states in the gap.", "The cut breaks 13.8 Al–O (1.78 to 1.82 Å) bonds per nm², for the two new faces together.", "The slab is bare and stoichiometric. A learned potential (PET-OMat) chose its cut and starting positions, from which r²SCAN relaxed it, with its middle held. A reconstruction may have been missed.", "The remaining notes are on the crystal's structure and ground state.", "The gap in r²SCAN is typically 20 to 30% too narrow, by our tests."], "caution": "Some of these results are doubtful; see the notes after them.", "values": {"surface_energy_J_per_m2": 2.35, "ionisation_energy_eV": 8.15, "electron_affinity_eV": 1.87, "ionisation_energy_hse06_eV": 8.99, "electron_affinity_hse06_eV": 1.58, "gap_at_face_eV": 4.01, "filled_surface_states_above_valence_top_eV": 1.08, "empty_surface_states_below_conduction_bottom_eV": 1.2, "tensile_surface_stress_averaged_over_directions_N_per_m": 5.4, "outer_atoms_move_out_from_slab_middle_A": {"O": 0.04, "Al": -0.38}}, "structure": {"cell": {"a": 7.701, "c": 6.509}, "sites": [["Al", "9b", 0.1272, 0.8728, 0], ["P", "3a", 0, 0, 0.5832], ["O", "3a", 0, 0, 0.8266], ["O", "9b", 0.2063, 0.7937, 0.7723], ["O", "9b", 0.2245, 0.7755, 0.188]], "relaxed_in": "r²SCAN", "starting_structure": "a calculated one, made by putting other elements into a structure from the Materials Project or the Crystallography Open Database and relaxing it with the learned potential PET-OMat", "slab": {"atoms": 55, "thickness_A": 19.3, "surface_cell": {"a": 4.95, "b": 6.21, "gamma": 109.7}}}, "ground_state": {"method": "r²SCAN", "program": "dft", "energy_above_hull_meV_per_atom": 18, "magnetic_order": "none"}, "notes_on_the_results": {"notes": ["The gap is wider than any in our tests, so the band edges may be off by more than in those.", "Another cut of this face, which the learned potential puts about as low or lower, wasn't calculated to the end or failed a check."]}, "run_times": {"this_property": ["The learned potential PET-OMat, first guess at the structure, which DFT may not use (11 atoms): 10 s on 4 vCPUs (Intel Xeon).", "The learned potential PET-OMat, screening and relaxations of candidate slabs, 5 runs (at most 128 atoms): from 2.7 min (1 face) to 7.8 min (13 faces) on 16 vCPUs, summing to 19 min.", "r²SCAN single point, 18 runs: from 19 s (55 atoms, 25 k-points, cell with vacuum) to 4.0 min (132 atoms, 45 k-points, cell with vacuum) on 16 vCPUs, summing to 23 min.", "r²SCAN single point, 10 runs: from 9 s (11 atoms, 130 k-points) to 2.1 min (11 atoms, 1,694 k-points) on 4 vCPUs, summing to 4.7 min.", "r²SCAN relaxation in a fixed cell, 2 runs (12 k-points, cell with vacuum): 11 s (33 atoms, 5 steps) and 30 s (55 atoms, 6 steps) on 16 vCPUs (Intel Xeon).", "r²SCAN single point with band energies (55 atoms, 20 k-points, bands at 29 k-points, cell with vacuum): 65 s on 16 vCPUs (Intel Xeon).", "r²SCAN single point with band energies, 2 runs (11 atoms, bands at 1 k-point): 4 s (54 k-points) and 5 s (80 k-points) on 4 vCPUs (Intel Xeon).", "HSE06 single point with band energies (11 atoms, 54 k-points, bands at 1 k-point): 7 s on 16 vCPUs (Intel Xeon).", "HSE06 single point (33 atoms, 6 k-points, cell with vacuum): 20 s on 16 vCPUs (Intel Xeon).", "Together these used 12 vCPU-hours.", "These runs were for 7 cuts of its faces together."]}}